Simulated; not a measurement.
{"formula": "SrLa3In4", "space_group": "P4/mmm", "property": "orbital make-up of the electronic states", "method": {"name": "r²SCAN, with Löwdin's projections of the states", "program": "our DFT code", "known_error": "In our tests on 61 crystals, our DFT code and VASP agreed within 0.05 eV on a centre and 1 point on a share nine times in ten, but another choice of orbitals often changes a share by 10 to 60% of itself, and typically moves a centre by 0.1 eV, or by 0.3 for an early metal's d and 0.7 for a metal's p."}, "notes": ["Our DFT code projects the states on free atoms' orbitals, made orthogonal by Löwdin's method, and our own script averages over energy, so counts and shares are approximate.", "A shell's centre is the mean energy of the middle 80% of its filled states, over all its element's atoms, and its marks are the means around their 10% and 90% points. Its count includes its share of the bonds, so a formally empty shell has one too.", "Energies are from the Fermi level, and states are counted down to −12 eV, or −17 for La 5d, In 5s and In 5p. A shell may have gaps between its marks, so its centre is a mean and needn't be a level. Weight in a distant band can pull a mark far out, and the centre too.", "Densities of states are of both spins, and are converged to about 5%, except beside narrow peaks and in dips. Those at the Fermi level are averaged over about 0.1 eV, so beside a steep edge they take in its tail.", "The rest of the states lies in shells that aren't named, such as most elements' outer s, or in no orbital, as between the atoms. Most metals' empty p shells aren't projected on, so their neighbours' counts and shares take in part of that weight.", "The empty d shell of Sr is projected on for the shares, and not for the counts.", "The d shells of Sr and La are wide enough to take in part of the neighbours' states, so their weight in the filled states and at the Fermi level can be too high.", "The f shell of La is empty in the free atom, so its count is mixed in from other states, and its weight in the filled states and at the Fermi level depends much on the projection.", "These states are calculated without spin–orbit coupling, which would split In 5p."], "values": {"filled_shells": {"La 5d": {"electrons_per_atom": 2.2, "centre_eV": -1.74, "lower_mark_eV": -5.2, "upper_mark_eV": -0.2}, "La 4f": {"electrons_per_atom": 0.1, "centre_eV": -0.91, "lower_mark_eV": -3.1, "upper_mark_eV": -0.2}, "In 5s": {"electrons_per_atom": 1.3, "centre_eV": -5.3, "lower_mark_eV": -6.2, "upper_mark_eV": -3.5}, "In 5p": {"electrons_per_atom": 2.1, "centre_eV": -1.38, "lower_mark_eV": -3.5, "upper_mark_eV": -0.3}}, "states_at_the_fermi_level_per_eV_per_atom": 0.63, "mean_states_per_eV_per_atom_in_ranges_from_the_fermi_level": {"−1.5 to 0 eV": 0.77, "−0.3 to 0 eV": 0.89, "0 to 0.3 eV": 0.52, "0 to 1.5 eV": 1.14}, "shares_at_the_fermi_level_percent": {"La 5d": 55, "In 5p": 27, "Sr 4d": 8, "La 4f": 4, "In 5s": 2, "the rest": 3}, "states_at_the_fermi_level_per_eV_per_atom_of_its_element": {"Sr 4d": 0.42, "La 5d": 0.93, "La 4f": 0.072, "In 5s": 0.021, "In 5p": 0.34}}, "structure": {"cell": {"a": 5.61, "c": 8.005}, "sites": [["Sr", "1a", 0, 0, 0], ["La", "1b", 0, 0, 0.5], ["La", "1c", 0.5, 0.5, 0], ["La", "1d", 0.5, 0.5, 0.5], ["In", "4i", 0, 0.5, 0.2516]], "relaxed_in": "r²SCAN", "starting_structure": "a calculated one from the Alexandria database"}, "ground_state": {"method": "r²SCAN", "program": "our DFT code", "energy_above_hull_meV_per_atom": 31, "magnetic_order": "none"}, "notes_on_the_results": {"notes": ["Within 1.5 eV of the Fermi level the density of states, per eV and atom and averaged over about 0.1 eV, is highest (2.00) at +1.15 eV. Within 1.5 eV of the Fermi level it is lowest (0.42) at +0.45 eV."]}, "run_times": {"this_property": ["Our DFT code, r²SCAN single point with density of states, 2 runs (8 atoms, 245 k-points, 1,152-point k-mesh for the density of states): 18 to 25 s each on 16 vCPUs (AMD EPYC).", "Of these, the runs added for the analysis of the shells (methods run: r²SCAN) used 6.7 vCPU-minutes.", "Of these, the runs added for the analysis of the Fermi level (methods run: r²SCAN) used 4.8 vCPU-minutes.", "A calculation may also rest on runs that weren't added for it."]}}